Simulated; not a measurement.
{"formula": "NbV5C3", "space_group": "C2/m", "property": "relaxed structure and formation energy", "method": {"name": "r²SCAN", "program": "dft", "known_error": "On alloys and other crystals with few anions or none in our tests, it missed measured formation enthalpies by 0.05 eV per atom and volumes by 1.5% on average. Its competing phases and elements may have used any of our builds. Put on one zero, their energies agreed within 0.13 meV per atom in nine of ten, but about one magnetic run in fifty ended in another state."}, "notes": ["A learned potential took the relaxation's first steps, and DFT finished it. No distortion of lower symmetry was looked for, except any that an order of spins or orbitals brings, so the crystal may be unstable against one.", "The hull is built from a list of measured and predicted phases of these elements, in the same method. Most of those were relaxed by a learned potential and then loosely by DFT, which in a few left the potential's cell as it was.", "In our tests the cohesive energies of 22 transition metals missed by 0.4 eV per atom on average, and a compound carries its elements' errors in proportion.", "The states at the Fermi level are averaged over about 0.1 eV.", "A label such as V1 counts that element's sites, in the structure's order.", "The formation energy is relative to bcc Nb, bcc V and graphite.", "Our list of phases has no other structure of this formula, so none was compared."], "structure": {"cell": {"a": 9.206, "b": 6.662, "c": 7.55, "beta": 115.48}, "sites": [["Nb", "4i", 0.1049, 0, 0.3065], ["V", "4g", 0, 0.2999, 0], ["V", "4i", 0.2366, 0, 0.0288], ["V", "4i", 0.4298, 0, 0.6349], ["V", "8j", 0.1637, 0.2017, 0.6767], ["C", "2a", 0, 0, 0], ["C", "2c", 0, 0, 0.5], ["C", "4i", 0.3336, 0, 0.834], ["C", "4i", 0.345, 0, 0.3326]], "relaxed_in": "r²SCAN", "before_relaxation": {"source": "a calculated one from the Alexandria database", "space_group": "C2/m", "cell": {"a": 9.251, "b": 6.707, "c": 7.608, "beta": 115.72}, "sites": [["Nb", "4i", 0.1049, 0, 0.3062], ["V", "4g", 0, 0.3001, 0], ["V", "4i", 0.2368, 0, 0.0298], ["V", "4i", 0.4295, 0, 0.6346], ["V", "8j", 0.1639, 0.2014, 0.6753], ["C", "2a", 0, 0, 0], ["C", "2c", 0, 0, 0.5], ["C", "4i", 0.3333, 0, 0.8339], ["C", "4i", 0.3448, 0, 0.3324]]}}, "values": {"formation_energy_eV_per_atom": -0.469, "energy_above_hull_meV_per_atom": 106, "cohesive_energy_eV_per_atom": 6.32, "band_gap_eV": 0.0, "states_at_fermi_level_per_eV_per_atom": 0.65, "unenhanced_sommerfeld_coefficient_mJ_per_K2_per_mol_of_atoms": 1.53, "density_g_per_cm3": 6.1, "volume_Å3_per_atom": 11.61, "magnetic_order": "none", "dimensions_of_bonding": 3, "is_polar": false, "nearest_neighbours_Å": {"V–C": 1.98, "Nb–C": 2.07}, "neighbours": {"Nb": "3 C (1 at 2.07, 1 at 2.09 and 1 at 2.13 Å) and 13 V at 2.84 to 3.39 Å", "V1": "3 C (1 at 2.00 and 2 at 2.01 Å), 9 V at 2.67 to 3.01 Å and 2 Nb at 2.89 Å", "V2": "3 C (1 at 2.02, 1 at 2.07 and 1 at 2.09 Å), 9 V at 2.79 to 3.03 Å and 2 Nb at 2.84 and 3.07 Å", "V3": "3 C (1 at 1.98, 1 at 2.05 and 1 at 2.07 Å), 10 V at 2.84 to 3.03 Å and 3 Nb (1 at 2.95 and 2 at 3.39 Å)", "V4": "3 C (1 at 1.99, 1 at 2.02 and 1 at 2.03 Å), 8 V at 2.69 to 3.05 Å and 3 Nb (1 at 2.86, 1 at 2.88 and 1 at 2.93 Å)", "C1 and C2": "4 V at 2.00 to 2.09 Å and 2 Nb at 2.07 to 2.09 Å [CV₄Nb₂ octahedron, angles 83 to 97°]", "C3": "6 V (2 at 2.01, 3 at 2.02 and 1 at 2.05 Å) [CV₆ octahedron, angles 83 to 97°]", "C4": "5 V (1 at 1.98, 2 at 1.99 and 2 at 2.07 Å) and 1 Nb at 2.13 Å [CV₅Nb octahedron, angles 85 to 97°]"}, "lowest_mixture_of_other_formulas": [{"formula": "V2C", "space_group": "Pnma", "share_of_atoms": 0.833, "formation_energy_eV_per_atom": -0.572, "structure_is_by_analogy": true}, {"formula": "Nb2C", "space_group": "Pnma", "share_of_atoms": 0.167, "formation_energy_eV_per_atom": -0.591, "structure_is_from": "the Materials Project"}], "energy_above_that_mixture_meV_per_atom": 106}, "notes_on_the_results": {"notes": ["Through its 3 C, Nb shares an edge with 1 V, and corners with 2 Nb (Nb–C–Nb 180°) and 11 V. Through their 3 C, V1 and V3 each share an edge with 1 V, and corners with 2 Nb and 11 V (V–C–V 90 to 180°). Through its 3 C, V2 shares an edge with 1 Nb, and corners with 1 Nb and 12 V (V–C–V 87 to 180°). Through its 3 C, V4 shares an edge with 1 V, and corners with 3 Nb and 10 V (V–C–V 87 to 180°).", "The V₂C in the mixture lies 9 meV per atom below a measured form, which is in space group Pbcn (COD 1533881).", "No lower state came from starting with parallel or opposed spins."]}, "run_times": {"relaxation_and_ground_state": ["The learned potential PET-OMat, first guess at the structure, which DFT may not use (18 atoms): 12 s on 4 vCPUs (AMD EPYC).", "r²SCAN single point, 8 runs (18 atoms): from 19 s (144 k-points, light settings) to 51 s (432 k-points) on 4 vCPUs, summing to 4.3 min.", "r²SCAN single point, 7 runs (18 atoms, 144 k-points, spin-polarised, light settings): 7 to 28 s each on 16 vCPUs, summing to 2.0 min.", "r²SCAN relaxation (18 atoms, 196 k-points, 6 steps): 4 s on one H100 GPU.", "r²SCAN single point with band energies (18 atoms, 245 k-points, bands at 298 k-points): 18 s on 16 vCPUs (Intel Xeon).", "Together these used 54 vCPU-minutes and 4 s of an H100."]}}